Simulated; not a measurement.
{"material": "amorphous SiO₂/largely crystalline HfO₂ with an oxide layer of 75% Ba and 25% Ag", "family": "dipole layers between amorphous silica and largely crystalline hafnia", "design": {"dopant": "Ba", "codopant": "Ag", "share": 25}, "added_cations_1e14_per_cm2": {"Ag": 1.81, "Ba": 5.44}, "method": "Learned potentials made this structure. NEP89 quenched the two films, and PET-MAD relaxed them, and then, with every mass set to 25 u, melted the middle of the stack at 5000 K, held it at 3200 K for 4.5 ps, cooled it to 1400 K in 9 ps and then to 100 K, and relaxed it. r²SCAN at 500 eV (PAW, Γ point, dipole correction) then relaxed it for up to 12 steps, towards 0.12 eV/Å. Atoms tagged 0 stayed where the potentials put them, and those tagged 2 moved as one body. The undoped stacks' and crystalline oxides' values were calculated beforehand in the DFT code, with the same PAW files. A threshold shift is the vacuum step of a blank, which is the same stack with a layer of HfO₂, less this stack's.", "check_against_measurements": "This method missed its check: for six elements, differences between mean shifts were 0.32 V off, where 0.25 was allowed and predicting no change gives 0.44. That supports a large change's direction, and not its size. The other quantities are unchecked. No measured shift was compared for Ag. No measured shift was compared for Ba.", "limits": "There is no silicon channel, gate metal or fixed charge, and the layer was put at the interface by hand. The potentials have no explicit long-range electrostatics. PET-MAD's energies favour large dipoles more than r²SCAN's do, so it probably exaggerates differences between layers. The slab's free faces can set its gap. The melt's height is fixed by an assumed volume for each oxide, which the added thickness mostly repeats.", "note": "This is one small glass. Its step scatters from glass to glass by 0.6 to 1.2 V, depending on the layer, so only the mean of many is a prediction. A state's shares are as the DFT code divides it among the atoms, and another division would give other shares.", "zero_of_the_shifts": "The blank only adds HfO₂ to HfO₂, which should shift nothing, yet its vacuum step lies 0.26 ± 0.05 V from that of the stack with no layer, for an unknown cause. So the zero of these shifts is unsure by about that much, and those from the blank were mostly more negative than the measured ones.", "threshold_shift_of_all_cells_V": {"mean": -1.365, "standard_error": 0.095, "cells": 126, "mean_from_the_stack_with_no_layer": -1.102}, "r2SCAN": {"vacuum_step_hafnia_less_silica_eV": -0.396, "slab_gap_eV": 3.134, "highest_filled_state_shares": {"O": 0.5, "Si": 0.02, "Hf": 0.01, "Ba": 0.0, "Ag": 0.46}, "lowest_empty_state_shares": {"O": 0.47, "Si": 0.07, "Hf": 0.01, "Ba": 0.02, "Ag": 0.43}, "threshold_shift_V": -1.188, "largest_force_left_eV_per_angstrom": 0.1, "dopants": {"Ag": {"effective_coordination_number": 4.31, "oxygen_bond_angstrom": 2.397, "share_of_its_oxygens_on_Si": 0.9, "share_of_its_oxygens_on_Hf": 0.1}, "Ba": {"effective_coordination_number": 5.52, "oxygen_bond_angstrom": 2.688, "share_of_its_oxygens_on_Si": 0.38, "share_of_its_oxygens_on_Hf": 0.62}}, "Si_O_Si_bridges": 45, "oxygens_on_one_Si": 6, "O_O_bonds": 0}, "structure_from_the_learned_potentials": {"cell_angstrom": [10.5, 10.5, 29.0], "elements": "O O Si O O O O Si O O O Si O O O Si O Si Si O O O O O O O Si O Si Si O O O Si O O Si O Si O Si O O O O Si O O Si O Si O O O O Si O O Si O O Si Si O O Si Si O Si Si O O O Hf O Hf O Hf Hf Hf Hf Hf O O O O O Hf O O O O O O O Hf O Hf O Hf O Hf O O Hf O Hf O Hf O O O Hf O O O O Hf O O O O O Hf O Hf Hf O O O Hf O Hf O O O O Hf O Hf O O O O O Ba Ba Ag O Ba O O Ba Ba O Ag Ba O O", "tags": "011101100111100111110100110110010101000001100110000011000111101100001101111222121222221211121211222122211122121111222122121211211211111122222121111111111111111", "positions_angstrom": [[8.967, 6.445, 8.081], [7.679, 8.512, 12.456], [0.738, 2.988, 13.223], [5.137, 6.479, 9.751], [9.405, 0.626, 7.967], [8.193, 5.815, 12.263], [9.212, 4.741, 10.184], [9.169, 3.607, 6.212], [5.308, 5.463, 5.253], [5.13, 0.67, 13.864], [7.68, 0.48, 13.064], [7.357, 7.096, 11.698], [9.94, 9.777, 12.463], [7.286, 8.563, 7.844], [1.901, 3.538, 7.494], [0.653, 0.12, 11.764], [8.33, 10.375, 10.476], [2.067, 4.391, 8.842], [9.563, 10.327, 9.36], [2.732, 9.422, 9.517], [4.008, 9.13, 7.334], [3.673, 4.582, 8.871], [6.119, 5.39, 7.686], [0.86, 5.498, 8.754], [4.482, 10.08, 11.219], [10.077, 3.958, 12.619], [3.455, 10.267, 8.329], [6.747, 2.792, 13.711], [3.153, 9.149, 11.048], [6.698, 5.622, 6.134], [3.082, 10.198, 5.172], [0.358, 0.331, 10.183], [2.336, 0.606, 7.505], [8.373, 9.928, 12.052], [7.866, 4.524, 5.787], [0.65, 1.549, 12.466], [9.377, 0.523, 6.34], [7.292, 7.122, 5.778], [1.704, 3.716, 5.891], [3.676, 7.601, 5.038], [1.979, 0.696, 5.91], [2.006, 9.788, 12.023], [5.85, 6.803, 12.211], [3.804, 6.419, 7.218], [4.608, 0.813, 8.852], [2.985, 3.594, 11.43], [6.07, 1.559, 11.34], [8.884, 2.026, 5.888], [8.414, 7.812, 8.755], [9.402, 3.874, 7.797], [4.685, 5.792, 8.409], [0.396, 0.261, 5.762], [1.803, 3.764, 10.326], [3.391, 7.633, 11.495], [2.661, 4.949, 5.328], [9.754, 5.168, 8.702], [0.123, 4.007, 5.53], [0.223, 6.434, 11.637], [6.273, 1.435, 13.022], [4.005, 4.85, 11.615], [7.743, 7.4, 10.17], [7.172, 8.71, 6.211], [9.674, 5.261, 11.695], [3.66, 2.181, 11.007], [8.358, 9.813, 5.842], [4.127, 9.036, 5.717], [3.829, 6.07, 5.635], [2.122, 2.226, 5.334], [4.237, 6.394, 12.148], [4.741, 1.056, 10.541], [5.762, 9.239, 5.545], [9.695, 8.763, 8.974], [7.382, 4.52, 20.273], [7.36, 3.371, 18.514], [2.001, 4.67, 18.324], [3.839, 9.525, 22.427], [0.337, 5.644, 23.907], [2.086, 1.688, 23.531], [3.644, 8.697, 18.346], [7.334, 4.281, 22.437], [5.629, 5.892, 19.9], [2.087, 6.94, 23.535], [9.077, 5.691, 21.956], [7.339, 8.089, 23.962], [9.075, 0.44, 21.944], [0.337, 8.086, 23.958], [3.717, 9.801, 20.296], [0.336, 4.278, 22.433], [7.336, 9.898, 20.234], [5.179, 10.062, 18.197], [9.176, 2.204, 18.159], [5.59, 8.41, 22.146], [5.638, 4.774, 18.266], [2.086, 5.69, 21.952], [10.453, 5.993, 15.528], [0.323, 8.6, 18.693], [7.334, 2.836, 23.96], [7.336, 9.527, 22.428], [9.083, 3.164, 22.144], [9.069, 6.065, 19.878], [9.086, 8.41, 22.143], [0.335, 9.526, 22.429], [7.331, 0.394, 23.902], [0.384, 4.568, 20.335], [8.85, 5.817, 16.559], [1.977, 9.922, 18.202], [9.082, 1.69, 23.53], [5.585, 3.164, 22.146], [2.144, 0.728, 19.82], [5.588, 5.693, 21.954], [0.348, 9.795, 20.319], [7.363, 6.833, 15.808], [0.384, 3.269, 18.767], [0.347, 1.816, 20.124], [3.838, 0.391, 23.9], [2.088, 3.161, 22.141], [0.337, 2.834, 23.953], [9.046, 0.663, 19.78], [5.584, 0.441, 21.942], [3.837, 8.085, 23.958], [9.383, 7.224, 18.02], [2.087, 8.411, 22.143], [7.268, 7.01, 19.693], [5.588, 6.94, 23.54], [3.925, 6.421, 13.737], [3.898, 3.378, 18.44], [5.584, 1.687, 23.53], [7.805, 3.989, 16.46], [3.815, 4.6, 20.249], [0.328, 0.393, 23.9], [5.605, 0.72, 19.772], [7.38, 1.864, 19.924], [2.101, 5.998, 19.811], [9.385, 9.973, 18.161], [3.789, 3.596, 16.422], [2.046, 2.152, 18.185], [7.333, 5.644, 23.918], [9.085, 6.941, 23.539], [3.833, 2.833, 23.96], [3.837, 4.277, 22.434], [2.084, 0.438, 21.948], [1.92, 7.374, 18.211], [3.836, 5.643, 23.909], [4.036, 7.101, 19.592], [0.614, 2.699, 14.788], [8.742, 1.932, 15.354], [5.77, 4.698, 15.044], [0.116, 6.98, 13.683], [9.245, 4.721, 18.383], [7.22, 8.664, 17.746], [4.197, 8.048, 16.573], [3.855, 1.86, 19.935], [2.459, 5.946, 15.971], [5.443, 8.561, 14.426], [5.662, 2.236, 18.173], [6.67, 4.752, 10.147], [2.948, 1.498, 15.543], [2.268, 3.488, 12.899], [0.31, 7.122, 20.162]]}, "structure_after_r2SCAN": {"cell_angstrom": [10.5, 10.5, 29.0], "elements": "O O Si O O O O Si O O O Si O O O Si O Si Si O O O O O O O Si O Si Si O O O Si O O Si O Si O Si O O O O Si O O Si O Si O O O O Si O O Si O O Si Si O O Si Si O Si Si O O O Hf O Hf O Hf Hf Hf Hf Hf O O O O O Hf O O O O O O O Hf O Hf O Hf O Hf O O Hf O Hf O Hf O O O Hf O O O O Hf O O O O O Hf O Hf Hf O O O Hf O Hf O O O O Hf O Hf O O O O O Ba Ba Ag O Ba O O Ba Ba O Ag Ba O O", "tags": "011101100111100111110100110110010101000001100110000011000111101100001101111222121222221211121211222122211122121111222122121211211211111122222121111111111111111", "positions_angstrom": [[8.967, 6.445, 8.081], [7.715, 8.675, 12.37], [0.826, 3.113, 13.16], [5.101, 6.482, 9.769], [9.405, 0.626, 7.967], [8.353, 6.001, 12.302], [9.19, 4.761, 10.183], [9.169, 3.607, 6.212], [5.308, 5.463, 5.253], [5.162, 1.239, 13.711], [7.64, 0.666, 12.994], [7.46, 7.214, 11.701], [9.95, 9.976, 12.472], [7.286, 8.563, 7.844], [1.901, 3.538, 7.494], [0.681, 0.252, 11.733], [8.355, 10.49, 10.446], [2.068, 4.4, 8.84], [9.584, 10.347, 9.356], [2.704, 9.5, 9.517], [4.008, 9.13, 7.334], [3.68, 4.578, 8.849], [6.119, 5.39, 7.686], [0.86, 5.498, 8.754], [4.488, 10.19, 11.246], [10.205, 4.142, 12.592], [3.455, 10.267, 8.329], [6.954, 3.199, 13.339], [3.155, 9.257, 11.03], [6.698, 5.622, 6.134], [3.082, 10.198, 5.172], [0.396, 0.358, 10.143], [2.336, 0.606, 7.505], [8.39, 10.112, 12.033], [7.866, 4.524, 5.787], [0.72, 1.72, 12.326], [9.377, 0.523, 6.34], [7.292, 7.122, 5.778], [1.704, 3.716, 5.891], [3.676, 7.601, 5.038], [1.979, 0.696, 5.91], [2.008, 9.866, 12.023], [5.955, 6.852, 12.132], [3.804, 6.419, 7.218], [4.608, 0.813, 8.852], [3.053, 3.671, 11.411], [6.141, 1.723, 11.15], [8.884, 2.026, 5.888], [8.414, 7.812, 8.755], [9.402, 3.874, 7.797], [4.685, 5.792, 8.409], [0.396, 0.261, 5.762], [1.835, 3.824, 10.343], [3.436, 7.731, 11.315], [2.661, 4.949, 5.328], [9.754, 5.168, 8.702], [0.123, 4.007, 5.53], [0.292, 6.526, 11.331], [6.381, 1.805, 12.836], [4.094, 4.908, 11.584], [7.725, 7.401, 10.141], [7.172, 8.71, 6.211], [9.752, 5.381, 11.624], [3.691, 2.251, 10.965], [8.358, 9.813, 5.842], [4.127, 9.036, 5.717], [3.829, 6.07, 5.635], [2.122, 2.226, 5.334], [4.327, 6.517, 11.947], [4.773, 1.142, 10.5], [5.762, 9.239, 5.545], [9.685, 8.774, 8.995], [7.379, 5.697, 19.912], [7.371, 4.489, 18.193], [2.046, 5.774, 17.987], [3.85, 10.714, 22.044], [0.348, 6.832, 23.524], [2.097, 2.877, 23.147], [3.645, 9.804, 17.977], [7.345, 5.47, 22.054], [5.637, 7.015, 19.518], [2.098, 8.129, 23.152], [9.088, 6.88, 21.572], [7.35, 9.277, 23.579], [9.086, 1.629, 21.561], [0.348, 9.275, 23.574], [3.722, 10.938, 19.901], [0.348, 5.466, 22.049], [7.356, 11.04, 19.824], [5.183, 11.171, 17.793], [9.2, 3.307, 17.872], [5.601, 9.599, 21.763], [5.643, 5.847, 17.902], [2.097, 6.879, 21.568], [10.504, 6.833, 15.234], [0.313, 9.724, 18.281], [7.345, 4.024, 23.576], [7.347, 10.716, 22.044], [9.094, 4.353, 21.76], [9.061, 7.23, 19.489], [9.097, 9.599, 21.76], [0.347, 10.714, 22.045], [7.342, 1.582, 23.518], [0.4, 5.756, 19.95], [8.846, 6.806, 16.187], [1.998, 11.053, 17.788], [9.093, 2.879, 23.146], [5.596, 4.353, 21.762], [2.143, 1.854, 19.45], [5.599, 6.881, 21.57], [0.349, 10.956, 19.901], [7.338, 7.774, 15.42], [0.401, 4.394, 18.442], [0.36, 2.98, 19.809], [3.849, 1.58, 23.517], [2.099, 4.35, 21.757], [0.348, 4.023, 23.569], [9.056, 1.793, 19.406], [5.595, 1.63, 21.558], [3.848, 9.274, 23.574], [9.401, 8.325, 17.577], [2.098, 9.6, 21.76], [7.256, 8.156, 19.235], [5.599, 8.129, 23.157], [3.963, 6.695, 13.523], [3.915, 4.474, 18.107], [5.596, 2.875, 23.147], [7.887, 4.936, 16.131], [3.832, 5.757, 19.89], [0.34, 1.582, 23.517], [5.632, 1.832, 19.382], [7.393, 3.015, 19.603], [2.1, 7.141, 19.443], [9.37, 11.116, 17.723], [3.788, 4.519, 16.109], [2.04, 3.257, 17.881], [7.344, 6.833, 23.534], [9.096, 8.13, 23.156], [3.844, 4.022, 23.576], [3.848, 5.466, 22.051], [2.095, 1.627, 21.564], [1.921, 8.498, 17.854], [3.848, 6.832, 23.526], [4.054, 8.225, 19.203], [0.669, 2.825, 14.71], [8.768, 2.603, 15.354], [5.843, 5.178, 14.676], [0.328, 7.378, 13.254], [9.218, 5.828, 18.052], [7.214, 9.75, 17.268], [4.143, 9.179, 16.181], [3.888, 2.979, 19.564], [2.535, 6.919, 15.68], [5.416, 9.097, 14.014], [5.713, 3.306, 17.795], [6.644, 4.711, 10.284], [3.144, 2.132, 15.54], [2.374, 3.573, 12.89], [0.289, 8.3, 19.771]]}, "run_times": ["melt and quench of 2 cells with the learned potential PET-MAD, 64 runs (159 atoms): 2,078 to 5,082 s each on 4 vCPUs (AMD EPYC, Intel Xeon).", "r²SCAN relaxation, 126 runs (159 atoms): 127 to 819 s each on 16 vCPUs (AMD EPYC, Intel Xeon).", "HSE06 single point, 4 runs (159 atoms): 568 to 1,014 s each on 16 vCPUs (AMD EPYC, Intel Xeon)."]}